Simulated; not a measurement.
{"formula": "MgPt2Zn6", "space_group": "C2/m", "property": "electric field gradients and quadrupole couplings", "method": {"name": "r²SCAN", "program": "dft", "known_error": "These runs use's own PAW data, which differ from the ground state's."}, "notes": ["The gradients are for atoms at rest. Vzz is the tensor's principal value of largest size. A coupling is the size of eQVzz/h, for the isotope's tabulated quadrupole moment Q (Stone, IAEA, INDC(NDS)-0833, 2021). A site's number counts its element's sites in the structure's order.", "Spin–orbit coupling is left out, which can move the gradients at and beside Pt. In our tests it moved some heavy elements' by next to nothing, and Bi's in Bi₂Se₃ by over half.", "We haven't compared a gradient at Pt with measurement, so the known error doesn't cover it."], "caution": "Some of these results are doubtful; see the notes after them.", "structure": {"cell": {"a": 8.737, "b": 3.787, "c": 8.244, "beta": 70.78}, "sites": [["Mg", "2a", 0, 0, 0], ["Pt", "4i", 0.3284, 0, 0.2252], ["Zn", "4i", -0.0021, 0, 0.3375], ["Zn", "4i", 0.3353, 0, 0.8828], ["Zn", "4i", 0.3322, 0, 0.5539]], "relaxed_in": "r²SCAN", "starting_structure": "a calculated one from the Alexandria database"}, "values": {"sites": {"Mg": {"Vzz_1e21_V_per_m2": 2.09, "asymmetry": 0.03, "isotope": "25Mg", "quadrupole_coupling_size_MHz": 10.1, "highest_NQR_line_MHz": 3.02}, "Pt": {"Vzz_1e21_V_per_m2": -8.81, "asymmetry": 0.27, "Vzz_axis": "at 87° to its shortest bond (to Zn)"}, "Zn1": {"Vzz_1e21_V_per_m2": -3.03, "asymmetry": 0.27, "isotope": "67Zn", "quadrupole_coupling_size_MHz": 8.95, "highest_NQR_line_MHz": 2.65}, "Zn2": {"Vzz_1e21_V_per_m2": -2.87, "asymmetry": 0.36, "isotope": "67Zn", "quadrupole_coupling_size_MHz": 8.46, "highest_NQR_line_MHz": 2.48}, "Zn3": {"Vzz_1e21_V_per_m2": 3.33, "asymmetry": 0.77, "isotope": "67Zn", "quadrupole_coupling_size_MHz": 9.81, "highest_NQR_line_MHz": 2.69}}}, "ground_state": {"method": "r²SCAN", "program": "dft", "energy_above_hull_meV_per_atom": 32, "magnetic_order": "none"}, "notes_on_the_results": {"notes": ["By Löwdin's projections in the DFT code, Pt's d orbitals hold 9.40 electrons, and dxy + dx²−y² − (dxz + dyz)/2 − dz² is +0.04, with z along the axis of Vzz. These counts move charge from anions to cations, so they compare only between sites with like neighbours, and to about 0.03 electron. A positive imbalance makes Vzz more positive, but uneven p orbitals, which aren't counted, often outweigh it.", "The gradient at Pt is what is left of large parts that cancel.", "At Mg, Zn1, Zn2 and Zn3, a coarser mesh of k-points may change the gradient by up to a quarter, or by 0.04 × 10²¹ V/m² where it is small.", "The remaining notes are on the crystal's structure and ground state.", "The crystal's relaxation moved far from the starting structure."]}, "run_times": {"this_property": ["r²SCAN single point with electric field gradients (9 atoms, 3,388 k-points): 22 s on 16 vCPUs (Intel Xeon).", "r²SCAN single point with electric field gradients on a coarser k-mesh as a check (9 atoms, 1,512 k-points): 2.4 min on 4 vCPUs (Intel Xeon).", "r²SCAN single point (9 atoms, 720 k-points): 17 s on 16 vCPUs (AMD EPYC).", "Together these used 20 vCPU-minutes."]}}